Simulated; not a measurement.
{"formula": "Rb3Cu3As2", "space_group": "R-3m", "property": "relaxed structure and formation energy", "method": {"name": "r²SCAN+rVV10", "program": "dft"}, "notes": ["A learned potential took the relaxation's first steps, and DFT finished it. No distortion of lower symmetry was looked for, except any that an order of spins or orbitals brings, so the crystal may be unstable against one.", "The hull is built from a list of measured and predicted phases of these elements, in the same method. Most of those were relaxed by a learned potential and then loosely by DFT, which in a few left the potential's cell as it was.", "In our tests the cohesive energies of 22 transition metals missed by 0.4 eV per atom on average, and a compound carries its elements' errors in proportion.", "A label such as Rb1 counts that element's sites, in the structure's order.", "The formation energy is relative to bcc Rb, fcc Cu and grey As.", "Our list of phases has no other structure of this formula, so none was compared.", "The gap in r²SCAN+rVV10 is typically 20 to 30% too narrow, by our tests."], "structure": {"cell": {"a": 5.943, "c": 20.659}, "sites": [["Rb", "3a", 0, 0, 0], ["Rb", "6c", 0, 0, 0.4108], ["Cu", "9d", 0.5, 0, 0.5], ["As", "6c", 0, 0, 0.2429]], "relaxed_in": "r²SCAN+rVV10", "before_relaxation": {"source": "a calculated one, made by putting other elements into a structure from the Materials Project or the Crystallography Open Database and relaxing it with the learned potential PET-OMat", "space_group": "R-3m", "cell": {"a": 6.099, "c": 20.923}, "sites": [["Rb", "3a", 0, 0, 0], ["Rb", "6c", 0, 0, 0.4105], ["Cu", "9d", 0.5, 0, 0.5], ["As", "6c", 0, 0, 0.2415]]}}, "values": {"formation_energy_eV_per_atom": -0.352, "energy_above_hull_meV_per_atom": 0, "cohesive_energy_eV_per_atom": 2.98, "band_gap_eV": 1.59, "gap_is_direct": true, "least_direct_gap_eV": 1.59, "density_g_per_cm3": 4.71, "volume_Å3_per_atom": 26.33, "magnetic_order": "none", "dimensions_of_bonding": 3, "is_polar": false, "nearest_neighbours_Å": {"Cu–As": 2.33, "Rb–As": 3.44, "Rb–Rb": 3.69}, "neighbours": {"Rb1": "6 Rb at 3.79 Å, 6 Cu at 3.85 Å and 6 As at 3.91 Å [RbAs₆ octahedron, angles 81 to 99°]", "Rb2": "4 As (3 at 3.44 and 1 at 3.47 Å), 6 Cu at 3.50 Å and 4 Rb (1 at 3.69 and 3 at 3.79 Å)", "Cu": "2 As at 2.33 Å (180° apart), 4 Cu at 2.97 Å and 6 Rb (4 at 3.50 and 2 at 3.85 Å)", "As": "3 Cu at 2.33 Å and 7 Rb (3 at 3.44, 1 at 3.47 and 3 at 3.91 Å)"}, "lowest_mixture_of_other_formulas": [{"formula": "Rb2CuAs", "space_group": "Cmcm", "share_of_atoms": 0.5, "formation_energy_eV_per_atom": -0.414, "structure_is_by_analogy": true}, {"formula": "RbAs", "space_group": "P2_12_12_1", "share_of_atoms": 0.25, "formation_energy_eV_per_atom": -0.577, "structure_is_from": "the Materials Project"}, {"formula": "Cu", "share_of_atoms": 0.25}], "energy_above_that_mixture_meV_per_atom": 0}, "notes_on_the_results": {"notes": ["The relaxed crystal is itself among the listed phases, one built by analogy with a form of K₃Cu₃As₂.", "No moments survive from a start with parallel spins.", "The band gap is direct, at the zone-boundary point k = (0, 0.5, 1). Here k is in the reciprocal axes of the conventional cell."], "on_the_method": {"known_error": "On compounds with a large volume per atom in our tests, it missed measured formation enthalpies by 0.06 eV per atom and volumes by 1.7% on average. Its competing phases and elements may have used any of our builds. Put on one zero, their energies agreed within 0.13 meV per atom in nine of ten, but about one magnetic run in fifty ended in another state."}}, "run_times": {"relaxation_and_ground_state": ["The learned potential PET-MAD, first guess at the structure, which DFT may not use (8 atoms): 9 s on 4 vCPUs (Intel Xeon).", "r²SCAN+rVV10 single point, 2 runs (8 atoms): 12 s (50 k-points, spin-polarised) and 13 s (196 k-points) on 4 vCPUs (Intel Xeon).", "r²SCAN+rVV10 relaxation (8 atoms, 50 k-points, 6 steps): 15 s on 4 vCPUs (Intel Xeon).", "r²SCAN+rVV10 single point with band energies, 2 runs (8 atoms, 50 k-points): 14 s (bands at 36 k-points) and 19 s (bands at 49 k-points) on 4 vCPUs (Intel Xeon).", "Together these used 5.5 vCPU-minutes."]}}